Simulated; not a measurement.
{"title": "Diffusion of Mo through Ni₂Si, by Ni vacancies", "series": ["Guests in Ni₂Si, on the Ni site", "Mo in silicides, on a metal's site"], "method": "Plane-wave PAW DFT in our DFT code, in a neutral periodic cell of the ideal crystal, of fixed size, at 0 K, with no zero-point energy or spin–orbit coupling. The learned potential PET-OMat-S 1.0 proposed starting structures, and gives none of the values. r²SCAN relaxed them with quicker settings: a 2×2×2 k-mesh, a smearing of 0.2 eV, coarser grids, larger cores for a host's late metals, and plane waves that fade out around 390 eV. r²SCAN's energies are single points at those structures, on a 7×7×6 mesh (interpolated from a coarser one) with that cutoff at 510 eV and a search for lower electronic and magnetic states, and are extrapolated from a smearing of 0.1 eV to none. PBEsol, RPBE and optB86b-vdW gave single points on the coarse mesh, with spin only where r²SCAN has moments and with those structures stretched to each one's own lattice, and take r²SCAN's correction for the mesh.", "search": "The potential found 49 forms and tried 129 paths between them. r²SCAN then made 39 relaxations, screened the saddles that could matter by single points, and made 25 climbing-image elastic bands, from bent starts. No saddle's vibrations were calculated. The search allows one vacancy, within 4.6 Å of the guest, and at most one host atom on a wrong site, so it leaves out clusters of vacancies. This is diffusion through the perfect lattice, while in a real film grain boundaries are often much faster.", "definitions": "The migration barrier is the highest saddle of the lowest path found on which the guest can travel without end, over the defect's lowest form. The pair has to travel as a whole, so the vacancy must also get round the guest, or leave it and come back. A binding energy is positive where the two attract. The activation energies are the highest saddle over the lone guest on its site, with and without the cost of making the vacancy, and hold at low temperature while few guests are paired. But where a vacancy costs less than the binding energy, most guests on these sites are paired in equilibrium, so the one with equilibrium vacancies counts from the pair, and equals the migration barrier. Clusters aren't allowed for. A guest that prefers another sort of site has to pay that difference too. A removed host atom goes to a reservoir at either of two limits. Each is where the host meets that pure element (face-centred cubic Ni; diamond-cubic Si) or, if that comes first, where the other element's vacancies cost nothing. Each method has its own limits, which are named as in r²SCAN. These are outer bounds, which ignore antisites, the host's other compounds and any that the guest would form. A relaxation volume is by how much the defect would swell the crystal at a fixed shape (which the bulk modulus also assumes), and directions are on the conventional cell's three axes.", "known_errors": "Against measurements, the main method's activation energies with equilibrium vacancies, taken at a pure element's chemical potential or midway between the two and not at these records' narrower limits, were 51% off on average (2.25 eV, and at worst 101% too high, for Mo in MoSi₂) for 10 cases in TiC, ZrC, NbC, NiAl, MoSi₂, TiSi₂, CoSi₂ and TiN, and 9 were too high. That misses our mark for the values. The other functionals erred alike. The cell's size and the search's limits explain a part. The rest, which wasn't tested, is probably that real samples are off stoichiometry, and diffuse by clusters of defects or along boundaries. So diffusion in a real film may be many decades faster. The barrier wasn't checked apart from the other terms. In tests, a final mesh 1.6 times as dense moved 9 barriers by 0.01 eV on average (0.4% of their size, and 0.03 eV at most), and 21 vacancies' formation energies by 0.03 eV on average (1.4% of their size, and 0.13 eV at most). Cells of twice the size moved 14 barriers by 0.09 eV on average (3.0% of their size, and 0.39 eV at most), and 12 vacancies' formation energies by 0.07 eV on average (2.3% of their size, and 0.29 eV at most). VASP in our DFT code's place moved 7 barriers by 0.01 eV on average (0.3% of their size, and 0.02 eV at most), and 4 vacancies' formation energies by 0.01 eV on average (0.3% of their size, and 0.02 eV at most). The search can miss a lower path or form. Of 53 routes that a test searched again, twice as hard and with other potentials, 4 ended with a saddle or a resting form over 0.1 eV lower, and 2 with one that much higher, by up to 23% of the barrier. Binding energies are less sure in proportion. The denser mesh moved 7 of them by 0.03 eV on average (9% of their size, and 0.06 eV at most), and the larger cells moved 10 by 0.04 eV (10%, and 0.14 eV at most).", "host": {"name": "Ni₂Si", "structure": "Co₂Si type", "space_group": "Pnma (62)", "r²SCAN lattice constants, Å": [4.93, 3.698, 7.01], "r²SCAN bulk modulus, GPa": 219, "supercell": "96 sites, at least 10.19 Å from their images", "formation energy, eV per atom": {"r²SCAN": -0.53, "PBEsol": -0.62, "RPBE": -0.51, "optB86b-vdW": -0.54}, "r²SCAN mean Bader charges, e": {"Ni": -0.28, "Si": 0.56}, "r²SCAN chemical potentials, in eV from the pure elements'": {"Ni-rich": {"Ni": 0.0, "Si": -1.58}, "Si-rich": {"Ni": -0.79, "Si": 0.0}}}, "values": {"migration barrier, eV": {"r²SCAN": 1.86, "PBEsol": 1.84, "RPBE": 1.64, "optB86b-vdW": 1.78}, "vacancy's formation energy, eV": {"against pure Ni": {"r²SCAN": 1.15, "PBEsol": 1.26, "RPBE": 1.13, "optB86b-vdW": 1.16}, "Ni-rich": {"r²SCAN": 1.15, "PBEsol": 1.26, "RPBE": 1.13, "optB86b-vdW": 1.16}, "Si-rich": {"r²SCAN": 0.36, "PBEsol": 0.32, "RPBE": 0.36, "optB86b-vdW": 0.36}}, "activation energy with equilibrium vacancies, eV": {"Ni-rich": {"r²SCAN": 2.85, "PBEsol": 2.92, "RPBE": 2.65, "optB86b-vdW": 2.81}, "Si-rich": {"r²SCAN": 2.06, "PBEsol": 1.98, "RPBE": 1.88, "optB86b-vdW": 2.0}}, "binding energy of the lowest pair, eV": {"r²SCAN": 0.17, "PBEsol": 0.17, "RPBE": 0.12, "optB86b-vdW": 0.14}, "activation energy at a fixed concentration of vacancies, eV": {"r²SCAN": 1.69, "PBEsol": 1.66, "RPBE": 1.52, "optB86b-vdW": 1.64}, "the path's highest hop that moves the guest": {"in which": "the guest moves 2.14 Å", "its top over the lowest pair, eV": {"r²SCAN": 1.58, "PBEsol": 1.54, "RPBE": 1.47, "optB86b-vdW": 1.55}}, "directions": "That barrier is for travel along [0 1 0] or any equivalent. A vacancy that goes further than 4.6 Å from the guest wasn't tried, and might open more directions at that barrier.", "migration barrier in all three dimensions (an upper bound), eV": {"r²SCAN": 2.39, "PBEsol": 2.26, "RPBE": 2.21, "optB86b-vdW": 2.29}, "agreement": "r²SCAN, PBEsol, RPBE and optB86b-vdW put the migration barrier from 1.64 to 1.86 eV, a spread of 12% of r²SCAN's value."}, "rates": {"about": "Each is log₁₀ of a rate in s⁻¹, as ν exp(−E/kT) with that functional's energy. ν is 3.6 THz, the frequency in a sine-shaped well of the limiting hop's r²SCAN height, length and mass. That leaves out the entropy and the number of equivalent hops, which can add two or more decades, and an error of 0.1 eV is 0.75 decades at 400 °C.", "one pair's passages over the highest saddle": {"100 °C": {"r²SCAN": -12.6, "PBEsol": -12.3, "RPBE": -9.6, "optB86b-vdW": -11.5}, "400 °C": {"r²SCAN": -1.4, "PBEsol": -1.2, "RPBE": 0.3, "optB86b-vdW": -0.8}, "800 °C": {"r²SCAN": 3.8, "PBEsol": 3.9, "RPBE": 4.9, "optB86b-vdW": 4.2}}}, "the lowest form, in r²SCAN": {"form": "The guest is on a site of Ni, 0.13 Å from its centre. Empty site: Ni (4.0 Å from the guest).", "guest's nearest atoms' distances, Å": {"Si": [2.45, 2.46, 2.51, 2.57, 2.63], "Ni": [2.62, 2.63, 2.66, 2.67, 2.67, 2.69, 2.72, 2.79, 3.18]}, "guest's Bader charge, e": 0.48, "guest's Bader volume, Å³": 13.4, "guest's moment, μB": 0.0, "relaxation volume, Å³": 2.1, "atoms around the guest (x y z from it, Å)": "Si -1.39 1.94 -0.52; Si 1.03 0.05 -2.23; Si -1.64 -1.81 -0.58; Si 1.23 -1.81 1.34; Ni -2.52 0.06 0.72; Si 1.24 1.89 1.34; Ni 1.64 -1.82 -0.95; Ni 2.56 0.04 0.72; Ni 0.68 0.05 2.58; Ni 1.59 1.93 -0.94; Ni -2.00 0.11 -1.79; Ni -1.10 -1.79 1.73; Ni -1.05 1.90 1.76; Ni -0.41 -1.73 -2.63; Ni -0.39 1.87 -2.69; Si -1.60 0.05 2.97; Ni 0.01 -3.50 0.04"}, "the highest saddle, in r²SCAN": {"on a hop in which": "an atom of Ni moves 2.74 Å", "that atom's nearest atoms' distances, Å": {"Si": [2.14, 2.16, 2.16], "Ni": [2.46, 2.55, 2.6, 2.64], "Mo": [2.6]}, "guest's nearest atoms' distances, Å": {"Si": [2.39, 2.46, 2.48, 2.48, 2.63], "Ni": [2.6, 2.61, 2.68, 2.71, 2.76, 2.77, 2.79, 2.83]}, "guest's Bader charge, e": 0.4, "guest's Bader volume, Å³": 13.9, "guest's moment, μB": 0.0, "relaxation volume, Å³": 7.6, "atoms around the guest (x y z from it, Å)": "Si -0.12 -0.11 2.39; Si 0.50 -1.96 -1.41; Si -2.47 -0.08 0.20; Si 0.25 1.81 -1.68; Ni 1.87 1.79 -0.25; Ni 1.32 -2.06 0.93; Si 2.62 -0.21 0.15; Ni -1.24 1.83 1.52; Ni 1.74 -0.06 -2.08; Ni -1.20 -2.00 1.48; Ni -0.77 -0.10 -2.66; Ni -1.91 1.77 -1.01; Ni -1.80 -1.93 -1.02; Ni 2.21 -0.07 2.37"}, "path": {"about": "Energies here are r²SCAN's with the quicker settings, over form A, which is the lowest with the final ones. These hops can be repeated without end, and each round advances the guest by 3.7 Å along [0 1 0] on average.", "forms": {"A": {"energy, eV": 0.0, "form": "The guest is on a site of Ni, 0.13 Å from its centre. Empty site: Ni (4.0 Å from the guest)."}, "B": {"energy, eV": 0.13, "form": "The guest is on a site of Ni, 0.17 Å from its centre. Empty site: Ni (2.5 Å from the guest)."}, "C": {"energy, eV": 0.23, "form": "The guest is on a site of Ni, 0.07 Å from its centre. Empty site: Ni (3.4 Å from the guest)."}, "D": {"energy, eV": 0.14, "form": "The guest is on a site of Ni, 0.11 Å from its centre. Empty site: Ni (4.4 Å from the guest)."}, "E": {"energy, eV": 0.17, "form": "The guest is on a site of Ni, 0.09 Å from its centre. Empty site: Ni (4.5 Å from the guest)."}, "F": {"energy, eV": 0.29, "form": "The guest is on a site of Ni, 0.02 Å from its centre. Empty site: Ni (2.7 Å from the guest)."}, "G": {"energy, eV": 0.13, "form": "The guest is on a site of Ni, 0.09 Å from its centre. Empty site: Ni (4.6 Å from the guest)."}, "H": {"energy, eV": 0.21, "form": "The guest is on a site of Ni, 0.09 Å from its centre. Empty site: Ni (4.5 Å from the guest)."}, "I": {"energy, eV": 0.21, "form": "The guest is on a site of Ni, 0.08 Å from its centre. Empty site: Ni (4.5 Å from the guest)."}, "J": {"energy, eV": 0.18, "form": "The guest is on a site of Ni, 0.1 Å from its centre. Empty site: Ni (3.7 Å from the guest)."}, "K": {"energy, eV": 0.19, "form": "The guest is on a site of Ni, 0.16 Å from its centre. Empty site: Ni (2.4 Å from the guest)."}, "L": {"energy, eV": 0.79, "form": "The guest is on a site of Ni, 0.29 Å from its centre. Empty site: Ni (2.3 Å from the guest)."}, "M": {"energy, eV": 0.7, "form": "The guest is on a site of Ni, 0.13 Å from its centre. Empty site: Ni (3.8 Å from the guest)."}, "N": {"energy, eV": 1.05, "form": "The guest is on a site of Ni, 0.1 Å from its centre. Empty site: Ni (2.7 Å from the guest)."}}, "hops": [{"from": "A", "to": "B", "in which": "an atom of Ni moves 2.71 Å", "top, eV": 1.88}, {"from": "B", "to": "C", "in which": "an atom of Ni moves 2.52 Å", "top, eV": 1.21}, {"from": "C", "to": "D", "in which": "an atom of Ni moves 2.56 Å", "top, eV": 1.33}, {"from": "D", "to": "E", "in which": "an atom of Ni moves 2.35 Å", "top, eV": 1.28}, {"from": "E", "to": "F", "in which": "an atom of Ni moves 2.52 Å", "top, eV": 1.4}, {"from": "F", "to": "G", "in which": "an atom of Ni moves 2.36 Å", "top, eV": 1.27}, {"from": "G", "to": "H", "in which": "an atom of Ni moves 2.44 Å", "top, eV": 1.55}, {"from": "H", "to": "I", "in which": "an atom of Ni moves 2.5 Å", "top, eV": 1.12}, {"from": "I", "to": "J", "in which": "an atom of Ni moves 2.4 Å", "top, eV": 1.31}, {"from": "J", "to": "K", "in which": "an atom of Ni moves 2.47 Å", "top, eV": 0.94}, {"from": "K", "to": "L", "in which": "the guest moves 2.14 Å", "top, eV": 1.52}, {"from": "L", "to": "M", "in which": "an atom of Ni moves 2.74 Å", "top, eV": 1.88}, {"from": "M", "to": "N", "in which": "an atom of Ni moves 2.55 Å", "top, eV": 1.74}, {"from": "N", "to": "M", "in which": "an atom of Ni moves 2.55 Å", "top, eV": 1.74}, {"from": "M", "to": "L", "in which": "an atom of Ni moves 2.74 Å", "top, eV": 1.88}, {"from": "L", "to": "K", "in which": "the guest moves 2.14 Å", "top, eV": 1.52}, {"from": "K", "to": "J", "in which": "an atom of Ni moves 2.47 Å", "top, eV": 0.94}, {"from": "J", "to": "I", "in which": "an atom of Ni moves 2.4 Å", "top, eV": 1.31}, {"from": "I", "to": "H", "in which": "an atom of Ni moves 2.5 Å", "top, eV": 1.12}, {"from": "H", "to": "G", "in which": "an atom of Ni moves 2.44 Å", "top, eV": 1.55}, {"from": "G", "to": "F", "in which": "an atom of Ni moves 2.36 Å", "top, eV": 1.27}, {"from": "F", "to": "E", "in which": "an atom of Ni moves 2.52 Å", "top, eV": 1.4}, {"from": "E", "to": "D", "in which": "an atom of Ni moves 2.35 Å", "top, eV": 1.28}, {"from": "D", "to": "C", "in which": "an atom of Ni moves 2.56 Å", "top, eV": 1.33}, {"from": "C", "to": "B", "in which": "an atom of Ni moves 2.52 Å", "top, eV": 1.21}, {"from": "B", "to": "A", "in which": "an atom of Ni moves 2.71 Å", "top, eV": 1.88}]}, "run_times": ["r²SCAN relaxation of the perfect supercell, in our DFT code (96 atoms): 31 s on 16 vCPUs (AMD EPYC).", "r²SCAN single points at the full cutoff, on the fine mesh with a search for lower electronic states, and on the coarse mesh, in our DFT code, 12 runs (95 to 96 atoms): 29 to 47 s each on one H100.", "single points in PBEsol, RPBE, optB86b-vdW, in our DFT code, 4 runs (95 to 96 atoms): 11 to 54 s each on one H100.", "relaxations of a reference crystal or molecule in each functional, in our DFT code, 8 runs (1 to 12 atoms): 6 to 52 s each on 8 vCPUs (AMD EPYC).", "a search for forms and paths with the learned potential PET-OMat-S 1.0, which only proposes structures (95 atoms): 388 s on 8 vCPUs (Intel Xeon).", "a stretch of the search for the lowest path, which is many r²SCAN relaxations and elastic bands, in our DFT code (95 atoms): 316 s on one H100.", "a search for single sites' forms with the learned potential PET-OMat-S 1.0, which only proposes structures, 2 runs (95 to 96 atoms): 148 to 501 s each on 4 vCPUs (AMD EPYC).", "r²SCAN relaxations of one site, in our DFT code, 2 runs (95 to 96 atoms): 162 to 171 s each on 8 vCPUs (AMD EPYC)."]}